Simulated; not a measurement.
{"formula": "Eu5Bi3", "space_group": "P6_3/mcm", "property": "Mössbauer parameters", "of": {"nucleus": "151Eu"}, "method": {"name": "r²SCAN+rVV10", "program": "dft", "known_error": "In our tests its isomer shifts missed 26 measured ones by 1.3 mm/s on average, of a range of 14."}, "notes": ["The parameters are for atoms at rest. Velocities are for the γ ray of 21.54 keV. The coupling is eQVzz, for the ground level's tabulated quadrupole moment Q of +903 mb (Stone, IAEA, INDC(NDS)-0833, 2021). A site's number counts its element's sites in the structure's order.", "The isomer shift is against EuF₃, from the density at the nucleus by a straight line that is fitted to the measured shifts of 26 sites. It spreads the shifts of Eu(II) about half as widely again as they are measured. For Eu(III) it has held only in oxides and a fluoride. Beside Cl and Br, r²SCAN left that ion partly divalent, and its shift 4 mm/s too low. We haven't compared this nucleus's calculated couplings with measured ones.", "Spin–orbit coupling is left out, which can move the gradients at and beside Eu and Bi. In our tests it moved some heavy elements' by next to nothing, and Bi's in Bi₂Se₃ by over half.", "The gradients are those of the magnetic state, whose order, uneven filling of the orbitals or slight distortion can give a site a gradient or an asymmetry that the structure's symmetry forbids.", "In a metal, Eu that is really trivalent or of intermediate valence can come out too nearly divalent, with a shift that is several mm/s too low.", "The remaining notes are on the crystal's structure and ground state.", "A real form can lie above another if it is made at high pressure or temperature. DFT can also misrank two forms, as r²SCAN puts rutile above anatase, and hcp Co above bcc.", "r²SCAN can make the volume of a compound of divalent Eu 5% too small."], "caution": "The crystal's structure or ground state is in some doubt; see the notes after the results.", "structure": {"cell": {"a": 9.502, "c": 7.059}, "sites": [["Eu", "4d", "1/3", "2/3", 0], ["Eu", "6g", 0.2528, 0, 0.25], ["Bi", "6g", 0.6117, 0, 0.25]], "relaxed_in": "r²SCAN+rVV10", "starting_structure": "a measured one from the Crystallography Open Database"}, "values": {"sites": {"Eu1": {"isomer_shift_mm_per_s": -9.5, "quadrupole_coupling_mm_per_s": 5.92, "Vzz_1e21_V_per_m2": 4.71, "asymmetry": 0, "Vzz_axis": "along c (towards a neighbouring Eu)"}, "Eu2": {"isomer_shift_mm_per_s": -10.2, "quadrupole_coupling_mm_per_s": -12.49, "Vzz_1e21_V_per_m2": -9.94, "asymmetry": 0.06, "Vzz_axis": "at right angles to c (towards a neighbouring Bi)"}}, "mean_isomer_shift_mm_per_s": -10.0}, "ground_state": {"method": "r²SCAN+rVV10", "program": "dft", "energy_above_hull_meV_per_atom": 10, "magnetic_order": "ferromagnetic"}, "notes_on_the_results": {"notes": ["No hyperfine field is given, since in our tests at Eu and Gd its contact part was 3 to 8 times the whole measured field.", "The remaining notes are on the crystal's structure and ground state.", "The crystal lies 10 meV per atom above another structure of this formula, one built by analogy with a form of Ca₅Bi₃, in space group Pnma.", "r²SCAN puts europium's filled 4f states too high, which often closes a gap, and then makes its magnetic order unreliable. In that functional the crystal's electrons nearly fill whole bands, so the real one may well be a semiconductor.", "Spin–orbit coupling takes the ground state's density of states at the Fermi level from 0.28 to 1.39 per eV per atom. So large a change may come from a sharp peak, and is then unreliable.", "r²SCAN+rVV10 can choose the wrong magnetic order in a metal."]}, "run_times": {"this_property": ["r²SCAN+rVV10 single point with electric field gradients, 2 runs (16 atoms, spin-polarised): 97 s (189 k-points) and 1.9 min (441 k-points) on 16 vCPUs (AMD EPYC)."]}}